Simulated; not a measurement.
{"material": "amorphous Si₈₅Ge₁₅ oxide", "nominal_atomic_percent": {"Ge": 5.0, "O": 66.67, "Si": 28.33}, "how_its_cells_were_made": "The learned potential PET-MAD-S 1.6 cooled 6 melts of about 99 atoms (starting temperature 4200 to 4500 K) at 92 to 99 K/ps, with its pressure corrected to DFT's, to 45% of their starting temperature, and then to 300 K in a few ps. VASP, in r²SCAN+rVV10 without spin, then relaxed each glass's atoms and volume at 0 K. Springs kept the hot anions from pairing. So fast a quench leaves more disorder than a real glass has, and the composition may really crystallise or unmix.", "cells": 6, "density": {"method": "The volume that VASP's r²SCAN+rVV10 gave after the learned potential's quench.", "known_error": "It was 4% from the measured density (root mean square) in 45 oxide glasses and dense films.", "caution": "Some of these results are doubtful; see the notes after them.", "g_per_cm3": 2.48, "notes_on_the_results": {"caution": ["In cells 4 and 5, 11% of the volume lies over 2.2 Å from any atom, where another cell of this glass has 4%. Such holes can put the density, the conductivity and the dielectric constants far under a dense film's."]}}, "thermal_conductivity": {"method": "Calculated by the harmonic theory of Allen and Feldman, in r²SCAN+rVV10 without spin, by our plane-wave PAW DFT code. That relaxed each cell's atoms again at its volume, to 0.003 eV/Å, and found its force constants by perturbation theory, at 500 eV and Γ. They were interpolated to 4×4×4 wavevectors, with the long-ranged forces of the Born charges. A mode's diffusivity sums its couplings to the others by the heat flux, and we gave that sum's delta function a Gaussian's standard deviation of 1.4 to 1.5 meV, which is four spacings of the lower half of the modes. The modes have Bose–Einstein statistics, and the structure is frozen at every temperature. Anharmonicity, the long free paths of sound waves, any electrons' heat and a film's interfaces are left out.", "known_error": "It usually reads low, and it failed its check on films. For about 55 bulk oxide glasses at room temperature, it gave a median 0.8 of the measured value, and 0.65 to 1.1 for eight in ten. About a quarter of those were measured as diffusivities, which we multiplied by our own heat capacities. For 19 oxide and nitride films the median was 0.8 too, but that range was 0.5 to 1.6, and it predicted the changes between one laboratory's films no better than assuming none. In–Zn and In–Ga–Zn oxides read 0.45 to 0.75, and no oxide of Hf or Zr could be checked. Other temperatures are nearly unchecked, and the cold values can be much lower still, as Si₃N₄'s was at 100 K.", "numerical_tests": "In tests on three to fourteen oxide cells each, other k-points, a higher cutoff or HSE06 moved the value at 300 K by under 2%. Twice the atoms moved Al₂O₃'s by 2%, and SiO₂'s by −1 ± 8%. VASP's force constants, with our own sum, agreed within 3% in two cells.", "at_300_k_w_per_m_k": 0.851, "its_standard_error_over_the_cells": 0.02, "by_cell_at_300_k_w_per_m_k": {"1": 0.838, "2": 0.936, "3": 0.889, "4": 0.826, "5": 0.764, "6": 0.855}, "thermal_diffusivity_at_300_k_mm2_per_s": 0.508, "by_temperature_w_per_m_k": {"100 K": 0.449, "150 K": 0.61, "200 K": 0.717, "250 K": 0.794, "300 K": 0.851, "400 K": 0.93, "500 K": 0.98, "600 K": 1.01}}, "minimum_thermal_conductivity": {"method": "Cahill and Pohl's formula, for comparison, with the speeds of sound from Voigt's averages of VASP's r²SCAN+rVV10 elastic constants. For those a learned potential proposed how the ions follow a strain.", "known_error": "For about 75 oxides and nitrides, the value at 300 K was a median 1.0 times the measured one, and 0.7 to 1.6 for eight in ten. Such cells' Young's moduli average about a fifth under the measured ones, so the speeds are probably a tenth low.", "longitudinal_and_transverse_speeds_km_per_s": [5.4, 3.24], "at_300_k_w_per_m_k": 0.97, "at_high_temperature_w_per_m_k": 1.1}, "thermodynamics": {"method": "Our harmonic sums over the same r²SCAN+rVV10 modes of our DFT code, at constant volume.", "known_error": "They weren't checked against measurements. They leave out anharmonicity, expansion, the glass transition and the configurational entropy.", "heat_capacity_j_per_g_k": {"100 K": 0.247, "150 K": 0.384, "200 K": 0.499, "250 K": 0.596, "300 K": 0.677, "400 K": 0.8, "500 K": 0.884, "600 K": 0.941}, "vibrational_entropy_at_300_k_j_per_k_and_mole_of_atoms": 14.6, "zero_point_energy_mev_per_atom": 101.0}, "vibrations": {"method": "Our sums over the same harmonic r²SCAN+rVV10 modes and Allen–Feldman diffusivities of our DFT code, with the cells pooled. A participation ratio is 1 where all atoms share a mode's energy equally.", "known_error": "They weren't checked against measurements. In four cells of various glasses, VASP's wavenumbers agreed within about 5 cm⁻¹ (root mean square). So small a cell describes the lowest band poorly, and overstates a localised mode's participation ratio.", "columns": ["per cent of the modes", "their mean diffusivity in mm²/s", "per cent of the conductivity at 300 K", "their mean participation ratio at Γ", "per cent of the infrared intensity at Γ, by the Born charges of every cell"], "by_wavenumber_per_cm": {"0 to 100": [6.6, 0.952, 20.1, 0.46, 0.1], "100 to 200": [11.7, 0.805, 29.4, 0.49, 0.3], "200 to 300": [12.6, 0.565, 20.6, 0.47, 1.6], "300 to 400": [13.1, 0.396, 13.5, 0.47, 4.8], "400 to 500": [11.1, 0.288, 7.3, 0.42, 9.4], "500 to 600": [5.5, 0.245, 2.5, 0.32, 2.6], "600 to 700": [5.6, 0.233, 2.0, 0.28, 3.4], "700 to 800": [6.7, 0.235, 1.9, 0.28, 4.3], "800 to 900": [5.9, 0.131, 0.8, 0.19, 5.7], "900 to 1000": [4.0, 0.067, 0.2, 0.09, 15.8], "1000 to 1100": [8.6, 0.172, 0.8, 0.2, 38.7], "1100 to 1200": [6.6, 0.259, 0.7, 0.21, 10.6], "1200 to 1300": [2.0, 0.199, 0.1, 0.1, 2.7]}}, "dielectric_response": {"method": "Perturbation theory in r²SCAN+rVV10 by our DFT code, on a shifted 2×2×2 mesh, with the ions' part from the harmonic modes at Γ. One soft mode can dominate that part in a cell, so these are medians over every cell.", "known_error": "These weren't themselves checked against measurements. In 356 oxide cells both constants were a median 2% above those of a method in VASP, whose static constant erred by about 25% against measured oxides. That one was 1.6 to 1.8 times too high for five of nine films with much La or Zr, and only 0.4 to 0.6 of the four highest measured constants, those of Nb₂O₅, SrTa₂O₆, LaLuO₃ and a bismuth borate.", "electronic_dielectric_constant": 2.22, "static_dielectric_constant": 4.12, "mean_born_charges_e": {"Ge": 3.18, "O": -1.61, "Si": 3.23}}, "run_times": ["r²SCAN+rVV10 relaxation, perturbation theory with a field and Allen–Feldman sums in our DFT code, 6 runs (99 atoms): 431 to 561 s each on 16 vCPUs (AMD EPYC)."]}